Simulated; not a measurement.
{"material": "amorphous Si₆₅H₁₄N₁₁O₁₀ at 2.040 g/cm³", "family": "covalent amorphous films", "design": {"base": "Si", "second": "N", "second_percent": 11, "third": "O", "third_percent": 10, "fourth": "H", "fourth_percent": 14, "packing": 85}, "nominal_atomic_percent": {"H": 14.0, "N": 11.0, "O": 10.0, "Si": 65.0}, "method": "One cell of this glass, which learned potentials quenched from the melt and DFT then relaxed. One cell's values scatter about the glass's. Springs hindered gas molecules from forming while it was hot, and O from bonding to C or H. The density is an input. So fast a quench leaves far more dangling bonds than a real film has, and the composition may really crystallise or unmix. VASP then calculated the cells in r²SCAN+rVV10 at one k-point, without spin. A cell counts as relaxed if no force is over 0.15 eV/Å. A learned potential proposes how the ions follow a strain or a field, and directions in which it slides are pinned. That can leave one cell's modulus a fifth too high. The moduli are Voigt's averages, an upper bound. Neighbours are counted within 0.4 Å of the sum of their covalent radii but not across four-membered rings, and their means are over the atoms other than hydrogen. The mean bond length averages each kind of bond's median, and leaves out bonds to hydrogen. The formation energy is from the elements' crystals and molecules, whose runs had their own cutoff and k-meshes, with no correction. The electrons' responses are plain r²SCAN's. The spectrum is of independent electrons on a finer mesh, with the empty bands raised by HSE06's shift. The index is at 633 nm, from ε∞ in a finite field, with that spectrum's dispersion. A defect's absorption can pull a cell's index below √ε∞.", "check_against_measurements": {"summary": "Against measurements on deposited films, at their measured densities, this method's mean error, and its root-mean-square error in a change, were: Young's modulus 15% high and 31% (9 cases, and 4 with no value); index 31% high and 76% (10 cases, and 7 with no value); dielectric constant κ 4% low and 23% (13 cases, and 1 with no value). Over amorphous materials of all sorts, they were 1% high and 2% for 50 bond lengths, and 1% high and 13% for 53 coordination numbers. The index did no better than predicting no change. No formation energy or thermal conductivity was compared.", "properties": {"Young's modulus": {"bar": "missed, with an error in a change of 31%, against a bar of 22% and 143% for predicting no change", "least_change_taken_as_resolved": "37%"}, "dielectric constant κ": {"bar": "missed, with an error in a change of 23%, against a bar of 15% and 40% for predicting no change", "least_change_taken_as_resolved": "27%"}, "mean bond length": {"bar": "missed, with an error in a change of 2.7% among films, against a bar of 2% and 22% for predicting no change", "least_change_taken_as_resolved": "4%"}, "mean coordination number": {"bar": "missed, with an error in a change of 13% (15% among films), against a bar of 10% and 69% for predicting no change", "least_change_taken_as_resolved": "17%"}}, "failed": {"refractive index": "an error in a change of 76%, against a bar of 3.5% and 18% for predicting no change"}}, "atoms_in_the_cell": {"H": 15, "N": 13, "O": 12, "Si": 74}, "density_g_per_cm3": 2.04, "youngs_modulus_gpa": 89.641, "mean_coordination": 3.646, "mean_bond_length_angstrom": 2.149, "formation_energy_ev_per_atom": -0.471, "pressure_gpa": -2.932, "bulk_modulus_gpa": 52.708, "shear_modulus_gpa": 36.842, "failures": [], "structure_from_the_learned_potential": {"cubic_cell_side_angstrom": 12.617, "positions_angstrom": {"H": [[3.751, 3.687, 2.325], [10.181, 4.324, 8.22], [10.525, 0.09, 8.022], [11.341, 5.441, 5.46], [2.058, 1.726, 8.482], [1.252, 5.523, 3.496], [10.021, 8.463, 10.999], [7.364, 9.615, 1.242], [5.158, 5.134, 8.531], [0.866, 2.224, 0.323], [10.274, 4.143, 5.729], [1.31, 6.479, 11.347], [7.064, 3.541, 5.538], [8.518, 5.809, 4.776], [12.197, 10.187, 6.975]], "N": [[12.316, 4.374, 1.011], [12.457, 7.248, 2.144], [10.363, 3.153, 5.961], [11.069, 0.758, 4.484], [10.983, 9.25, 0.733], [10.26, 5.419, 1.867], [11.51, 6.742, 12.17], [12.409, 5.684, 9.375], [8.614, 2.25, 3.844], [11.369, 2.965, 3.308], [12.39, 2.968, 8.277], [9.653, 2.679, 1.13], [8.817, 7.342, 0.383]], "O": [[4.933, 6.106, 2.576], [6.691, 6.592, 11.032], [6.366, 2.366, 12.283], [4.052, 2.846, 10.84], [2.019, 4.07, 9.586], [6.284, 4.06, 10.422], [5.513, 5.065, 0.206], [4.084, 5.456, 10.754], [12.516, 3.532, 11.012], [2.167, 4.205, 12.193], [7.456, 5.493, 1.879], [6.215, 7.542, 0.738]], "Si": [[3.554, 10.91, 10.776], [0.356, 4.049, 9.517], [4.151, 11.687, 6.675], [5.765, 11.318, 11.417], [8.793, 0.62, 10.531], [3.073, 4.167, 10.825], [0.269, 6.701, 7.982], [11.746, 6.015, 1.118], [4.897, 11.69, 4.478], [10.286, 11.89, 4.008], [10.241, 2.295, 4.476], [0.517, 10.112, 5.807], [11.85, 0.146, 0.191], [1.789, 10.698, 12.204], [3.61, 2.678, 5.727], [5.665, 5.344, 11.219], [11.932, 6.78, 5.731], [6.204, 12.057, 7.951], [0.807, 0.271, 1.933], [9.503, 10.96, 10.778], [4.704, 6.117, 7.531], [11.444, 9.832, 4.154], [5.061, 1.479, 4.276], [0.668, 3.586, 12.461], [7.242, 2.163, 5.001], [0.322, 11.9, 8.75], [9.525, 1.161, 8.318], [3.714, 9.549, 7.346], [2.033, 11.904, 5.512], [9.088, 12.075, 1.881], [10.472, 10.884, 0.32], [12.138, 8.992, 2.042], [5.442, 12.113, 1.016], [4.541, 6.802, 4.028], [12.463, 1.564, 3.711], [0.584, 12.336, 11.028], [9.821, 1.287, 0.037], [7.437, 9.735, 10.778], [6.266, 1.737, 1.169], [6.822, 10.393, 4.314], [0.759, 1.558, 7.783], [7.318, 7.704, 12.124], [1.473, 1.607, 5.483], [0.179, 8.683, 9.342], [2.116, 10.17, 9.027], [1.323, 10.612, 1.895], [2.739, 0.339, 11.525], [6.432, 0.486, 10.053], [10.303, 7.973, 12.348], [10.164, 8.341, 5.465], [12.596, 6.798, 10.773], [2.409, 6.324, 7.127], [8.62, 11.375, 5.582], [9.376, 9.808, 7.229], [4.31, 2.316, 2.223], [5.684, 2.581, 10.825], [3.791, 5.085, 5.592], [6.0, 6.053, 1.391], [2.179, 8.431, 6.109], [10.706, 3.054, 7.678], [7.104, 10.83, 2.055], [5.703, 8.248, 7.239], [7.821, 0.629, 6.728], [2.92, 10.618, 3.627], [6.363, 8.126, 4.908], [7.207, 9.736, 8.367], [2.708, 8.243, 3.901], [8.453, 1.855, 2.15], [11.052, 10.357, 8.945], [3.147, 0.548, 1.205], [8.834, 6.391, 1.91], [0.728, 6.91, 3.654], [8.489, 7.206, 4.226], [10.865, 3.761, 1.853]]}}, "structure_relaxed_by_dft": {"cubic_cell_side_angstrom": 12.617, "positions_angstrom": {"H": [[3.681, 3.711, 2.327], [10.181, 4.31, 8.27], [10.512, 0.067, 7.964], [11.356, 5.477, 5.391], [2.049, 1.676, 8.513], [1.249, 5.516, 3.478], [9.986, 8.458, 10.981], [7.374, 9.632, 1.224], [5.263, 5.178, 8.527], [0.847, 2.202, 0.368], [10.456, 4.168, 5.73], [1.308, 6.48, 11.414], [7.046, 3.551, 5.543], [8.528, 5.799, 4.777], [12.186, 10.128, 6.955]], "N": [[12.317, 4.379, 1.01], [12.475, 7.257, 2.119], [10.41, 3.172, 5.976], [11.053, 0.773, 4.477], [10.98, 9.25, 0.72], [10.266, 5.439, 1.873], [11.498, 6.741, 12.161], [12.431, 5.671, 9.392], [8.605, 2.269, 3.849], [11.366, 2.977, 3.32], [12.388, 2.949, 8.29], [9.653, 2.695, 1.147], [8.81, 7.345, 0.387]], "O": [[4.957, 6.052, 2.609], [6.681, 6.599, 11.043], [6.422, 2.357, 12.289], [4.078, 2.84, 10.89], [2.026, 4.038, 9.603], [6.305, 4.049, 10.428], [5.509, 5.051, 0.205], [4.088, 5.441, 10.744], [12.523, 3.518, 11.03], [2.174, 4.183, 12.206], [7.465, 5.47, 1.866], [6.204, 7.528, 0.764]], "Si": [[3.549, 10.904, 10.776], [0.362, 4.028, 9.531], [4.125, 11.691, 6.643], [5.759, 11.335, 11.433], [8.793, 0.598, 10.527], [3.083, 4.148, 10.841], [0.278, 6.679, 7.978], [11.753, 6.024, 1.107], [4.928, 11.72, 4.46], [10.268, 11.917, 3.992], [10.235, 2.321, 4.495], [0.502, 10.114, 5.785], [11.865, 0.118, 0.203], [1.78, 10.63, 12.185], [3.696, 2.598, 5.969], [5.668, 5.334, 11.216], [11.953, 6.814, 5.699], [6.166, 12.06, 7.94], [0.795, 0.276, 1.965], [9.502, 10.94, 10.78], [4.696, 6.132, 7.553], [11.431, 9.846, 4.114], [5.014, 1.504, 4.266], [0.676, 3.567, 12.482], [7.203, 2.173, 4.996], [0.317, 11.902, 8.744], [9.518, 1.139, 8.3], [3.7, 9.543, 7.305], [1.987, 11.915, 5.477], [9.069, 12.097, 1.82], [10.471, 10.884, 0.313], [12.155, 8.996, 2.017], [5.401, 12.13, 1.036], [4.52, 6.781, 4.035], [12.467, 1.58, 3.73], [0.593, 12.34, 11.025], [9.82, 1.279, 0.08], [7.422, 9.74, 10.79], [6.207, 1.758, 1.178], [6.834, 10.389, 4.311], [0.761, 1.54, 7.778], [7.302, 7.71, 12.143], [1.494, 1.631, 5.48], [0.189, 8.673, 9.336], [2.114, 10.165, 9.01], [1.354, 10.63, 1.863], [2.737, 0.342, 11.505], [6.438, 0.482, 10.039], [10.294, 7.972, 12.335], [10.157, 8.35, 5.437], [12.614, 6.789, 10.787], [2.407, 6.321, 7.121], [8.623, 11.383, 5.576], [9.369, 9.811, 7.216], [4.257, 2.347, 2.209], [5.708, 2.566, 10.838], [3.792, 5.056, 5.619], [5.997, 6.026, 1.4], [2.168, 8.423, 6.049], [10.709, 3.05, 7.697], [7.096, 10.841, 2.044], [5.697, 8.26, 7.226], [7.787, 0.632, 6.714], [2.941, 10.652, 3.617], [6.346, 8.132, 4.89], [7.195, 9.743, 8.364], [2.731, 8.265, 3.84], [8.405, 1.953, 2.154], [11.055, 10.351, 8.951], [3.111, 0.556, 1.188], [8.827, 6.395, 1.914], [0.749, 6.916, 3.626], [8.473, 7.198, 4.223], [10.876, 3.783, 1.87]]}}, "run_times": ["melt and quenches on learned NEPs in LAMMPS, and an anneal on PET-MAD-S 1.6, 6 runs (111 to 114 atoms): 4,731 to 9,011 s each on 4 vCPUs (AMD EPYC).", "r²SCAN+rVV10 relaxation in VASP, 6 runs (111 to 114 atoms): 609 to 2,581 s each on 16 vCPUs (AMD EPYC).", "r²SCAN response to a field in VASP, with no result: 8,087 s on 16 vCPUs (AMD EPYC).", "r²SCAN+rVV10 elastic constants in VASP, 6 runs (111 to 114 atoms): 771 to 1,493 s each on 16 vCPUs (AMD EPYC, Intel Xeon).", "HSE06 levels in VASP, 4 runs (111 to 112 atoms): 106 to 212 s each on 16 vCPUs (AMD EPYC, Intel Xeon).", "r²SCAN optical spectrum in VASP, 4 runs (111 to 112 atoms): 453 to 1,111 s each on 16 vCPUs (AMD EPYC).", "r²SCAN response to a field in VASP, 3 runs (111 to 112 atoms): 1,497 to 3,035 s each on 16 vCPUs (AMD EPYC, Intel Xeon).", "r²SCAN+rVV10 force constants in VASP, 3 runs (111 to 112 atoms): 628 to 1,133 s each on 16 vCPUs (AMD EPYC).", "r²SCAN response to a field in VASP (again, by damped steps, as the Born charges had missed their sum rule), 2 runs (111 to 112 atoms): 3,240 to 5,696 s each on 16 vCPUs (AMD EPYC, Intel Xeon)."]}